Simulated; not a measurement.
{"formula": "Ta4FeAl", "space_group": "P4/mcc", "property": "electric field gradients and quadrupole couplings", "method": {"name": "r²SCAN", "program": "dft", "known_error": "In our tests on 74 crystals, none a known magnet or with a U, 83 quadrupole couplings lay typically 10% from the measured ones, but small ones can be far off, and in four salts with nearly degenerate d orbitals Fe's Mössbauer splittings were mostly 1.6 to 3 times too large."}, "notes": ["The gradients are for atoms at rest. Vzz is the tensor's principal value of largest size. A coupling is the size of eQVzz/h, for the isotope's tabulated quadrupole moment Q (Stone, IAEA, INDC(NDS)-0833, 2021).", "Spin–orbit coupling is left out, which can move the gradients at and beside Ta. In our tests it moved some heavy elements' by next to nothing, and Bi's in Bi₂Se₃ by over half.", "The gradients are those of the magnetic state, whose order, uneven filling of the orbitals or slight distortion can give a site a gradient or an asymmetry that the structure's symmetry forbids. Where it makes a site's atoms differ, the largest is given. An NQR line leaves out the hyperfine field of that order, which would split it.", "The remaining notes are on the crystal's structure and ground state.", "r²SCAN puts the magnetic metals Cr, Fe and Co too low in energy beside many of their compounds, so one that has been made can seem unstable, most of all where that element is among its competing phases.", "r²SCAN can give a metal moments that are too large, or that the real one lacks, and can choose the wrong order."], "caution": "Some of these results are doubtful; see the notes after them.", "values": {"sites": {"Ta": {"Vzz_1e21_V_per_m2": 11.3, "asymmetry": 0.21, "isotope": "181Ta", "quadrupole_coupling_size_MHz": 870, "highest_NQR_line_MHz": 186}, "Fe": {"Vzz_1e21_V_per_m2": 1.56, "asymmetry": 0.0}, "Al": {"Vzz_1e21_V_per_m2": 0.72, "asymmetry": 0.0, "Vzz_axis": "along c (towards a neighbouring Al)", "isotope": "27Al", "quadrupole_coupling_size_MHz": 2.54, "highest_NQR_line_MHz": 0.761}}}, "structure": {"cell": {"a": 6.299, "c": 5.011}, "sites": [["Ta", "8m", 0.1452, 0.3297, 0], ["Fe", "2a", 0, 0, 0.25], ["Al", "2c", 0.5, 0.5, 0.25]], "relaxed_in": "r²SCAN", "starting_structure": "a calculated one from the Alexandria database"}, "ground_state": {"method": "r²SCAN", "program": "dft", "energy_above_hull_meV_per_atom": 79, "magnetic_order": "antiferromagnetic"}, "notes_on_the_results": {"notes": ["By Löwdin's projections, Al's p orbital along the axis of Vzz holds 0.79 electrons, and the two across it 0.96 each on average. These counts move charge from anions to cations, so they compare only between sites with like neighbours, and to about 0.03 electron. In our tests an imbalance of under 0.2 electron followed the gradient poorly.", "At Ta and Fe, a coarser mesh of k-points may change the gradient by up to a quarter, or by 0.04 × 10²¹ V/m² where it is small."]}, "run_times": {"this_property": ["r²SCAN single point with electric field gradients, 2 runs (24 atoms, spin-polarised): 38 s (250 k-points) and 54 s (450 k-points) on 16 vCPUs (AMD EPYC).", "r²SCAN single point (24 atoms, 250 k-points, spin-polarised): 43 s on 16 vCPUs (AMD EPYC).", "Together these used 36 vCPU-minutes."]}}